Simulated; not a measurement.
{"what": "Modifying a surface, as before an etch: OH replaced by Br, on a rearranged form of amorphous Ta₂O₅ with OH", "coverage": "3 exchanges in the cell, which is 2.4 per nm²", "series": "The coverage changes, through 1, 2, 3 and 4 in the cell.", "method": "Plane-wave PAW DFT in our DFT code, with a smooth cutoff centred on 570 eV, a Γ-centred 2×2 mesh, a dipole correction, and Gaussian smearing of 0.02 eV, extrapolated to zero. Slabs and gases were relaxed in r²SCAN+rVV10. RPBE, rev-vdW-DF2 and HSE06 are single points on the r²SCAN+rVV10 structures and lattice, and of those only rev-vdW-DF2 has dispersion. The cell keeps the untreated lattice, so a modified layer can be strained. Energies have no zero-point, thermal or spin–orbit terms, and none is a barrier. Each slab's energy had a search for lower electronic states, spin-polarised ones included (a lighter one in HSE06). Each gas is the lowest of a few shapes, in each functional's own lowest spin, which needn't be the measured ground state.", "starting_surface": "Ta₂₄H₁₂O₆₆, over 127.0 Å². The slab was cut from a glass that the learned potential PET-MAD-S 1.6 quenched from the melt, and that r²SCAN+rVV10 relaxed to zero stress. Its lower part is held, and carries three split water molecules. That potential placed the water, and annealed the slab, and r²SCAN+rVV10 then chose among several forms. This is one patch of 1.3 nm² of one glass, whose sites differ from each other and from other patches'. All that, and any count in its name, describes the surface as it was first made. A further search with nothing added, on learned potentials and then in DFT, found a rearranged form, which is the start here. Its energy against the first, in eV a cell, is -1.00 in r²SCAN+rVV10, -0.46 in RPBE and -0.94 in rev-vdW-DF2. Back bonds broken: 5 Ta–O. New ones: 2 Ta–O. It has 2 fewer OH and 1 more H₂O. Some H has gone into the slab, down to 3.2 Å under the first form's top cation. Atoms other than H, N, O, S and halogens that lie over 1.2 Å from the first places that they best match: 1 Ta (up to 2.4 Å). A real surface needn't have this form.", "search": "Basin hopping with short anneals, on the learned potentials PET-MAD-XS and PET-MAD-S (1.6), which have no spin, tried 5,344 structures, with the added atoms on the surface, in its bonds and beneath it. The lowest from a search that began on the surface as it was first made was a start and a candidate too. The lowest structures at a neighbouring coverage (after a further search) and with other added elements were also tried here, first on a learned potential. The surface's own atoms could move, but none was added or lost beyond the exchange, which fixes only the net composition. A structure didn't count if a molecule had come off (but for a hydride that hydrogen bonds hold), if two like added atoms had bonded, if one lay among the held atoms, or if it stood over 6 Å above the starting top. DFT calculated 17 of them and relaxed 14, with PET-MAD-S choosing the optimiser's steps. The lowest in this cell needn't be the real surface's form, nor one that it can reach.", "known_errors": "This surface's values haven't been checked against measurements. On elemental metals, r²SCAN+rVV10 overbound 14 measured adatoms by a mean 12% of their bonds (0.41 eV), and RPBE erred by 5%. Against nine measured enthalpies of reactions among main-group gases, the bare electronic energies were off by a mean 2% (0.16 eV) in r²SCAN+rVV10, 8% in RPBE, 5% in rev-vdW-DF2 and 2% in HSE06. Against four of tungsten's fluorides, which also lack spin–orbit coupling, r²SCAN+rVV10 overbound by a mean 7% (0.9 eV). Removal energies haven't been checked against measurements, and aren't etch rates. They can jump by several eV between coverages, with how well the hole heals. Of about 1,600 whose remaining atoms another calculation also reached, a fifth were over 10% lower with the rest in its lowest known form. RPBE's removal energies can be far below the others'. In one test each on Si, TiN and HfO₂, relaxing the slabs in RPBE at its own volume raised them by 1, 5 and 19% (up to 0.65 eV), which closed under a fifth of that difference. A second search, twice as hard and from another seed, ended over 0.05 eV a cell above or below the first in 3 of 78 plain overlayers, and in 33 of 76 rebuilt layers. Those 33 differed by a median 3% of the mean reaction energy (0.04 eV), and four by over 10%. On the same structures and one k-point, VASP differed from our DFT code by a mean 0.7% in both 173 reaction energies (0.01 eV) and 100 removal energies (0.03 eV).", "lowest_structure_in_r²SCAN+rVV10": "The added atoms lie on the surface, and break none of its back bonds.", "reaction_energies_eV (negative is downhill)": [{"reaction": "OH(surface) + HBr(g) → Br(surface) + H₂O(g)", "mean_from_the_starting_surface": {"r²SCAN+rVV10": -0.17, "RPBE": -0.14, "rev-vdW-DF2": -0.15, "HSE06": -0.15}, "methods_on_its_sign": "they agree", "mean_from_2_to_3_in_the_cell": {"r²SCAN+rVV10": -0.02, "RPBE": -0.03, "rev-vdW-DF2": -0.03, "HSE06": -0.01}}, {"reaction": "OH(surface) + 1/2 Br₂(g) → Br(surface) + 1/2 O₂(g) + 1/2 H₂(g)", "mean_from_the_starting_surface": {"r²SCAN+rVV10": 1.79, "RPBE": 1.75, "rev-vdW-DF2": 1.83, "HSE06": 1.92}, "methods_on_its_sign": "they agree"}], "the_modified_layer": {"about": "All in r²SCAN+rVV10, as means over each group. For the surface's own atoms, two numbers are the values before and after the modification. Bonds are judged by distance. A back bond joins two of the starting surface's atoms, other than H and terminal groups, and counts as broken once it's 25% longer or another atom has gone into it. ICOHP (more negative for a stronger covalent bond, and not a bond energy) and the bond order ICOBI come from our DFT code's own, still provisional projection, and compare only between bonds of the same elements. Bader's charges are left out where their basins are in doubt. Löwdin's depend on the projection, and show only trends.", "added_atoms": [{"atoms": "3 Br, bonded to 1 Ta", "height_over_those_Å": 1.83, "Bader_charge_e": -0.55, "Löwdin_charge_e": -0.28, "Br–Ta": {"length_Å": 2.527, "range_Å": [2.47, 2.56], "ICOHP_eV": -4.43, "ICOBI": 0.83}}], "lowest_and_highest_added_atom_over_the_starting_top_Å": [-2.4, -0.18], "mean_distance_to_the_nearest_like_added_atom_Å": {"Br": 3.64}, "the_surface's_atoms": [{"atoms": "1 Ta, bonded to 1 Br of the added atoms", "rise_Å": -0.11, "Bader_charge_e": [3.05, 2.95], "change_of_Löwdin_charge_e": -0.1, "back_bonds_an_atom": {"before": 5.0, "kept": 5.0}, "kept_back_bonds": {"to": "O", "length_Å": [2.019, 1.982], "ICOHP_eV": [-5.79, -6.2], "ICOBI": [0.698, 0.767]}}, {"atoms": "1 Ta, bonded to 2 Br of the added atoms", "rise_Å": 0.03, "Bader_charge_e": [3.09, 2.87], "change_of_Löwdin_charge_e": -0.27, "back_bonds_an_atom": {"before": 4.0, "kept": 4.0}, "kept_back_bonds": {"to": "O", "length_Å": [1.994, 1.976], "ICOHP_eV": [-5.85, -5.92], "ICOBI": [0.702, 0.744]}}], "broken_back_bonds_in_the_cell": 0}, "levels_eV": {"about": "The edges are the highest filled and lowest empty levels on the mesh, from the vacuum over the top face. The whole slab's are often states of its untreated back, so the upper half's take only levels with a third or more of their weight above about the starting slab's middle, and can jump by 1 eV or more as a level crosses that share. They are a thin slab's, which may be surface states, and aren't the bulk's ionisation energy or electron affinity.", "edges": {"r²SCAN+rVV10": {"before": {"whole_slab": [-7.5, -3.76], "upper_half": [-7.5, -3.62]}, "after": {"whole_slab": [-7.41, -4.74], "upper_half": [-7.41, -4.7]}}, "HSE06": {"before": {"whole_slab": [-8.31, -3.5], "upper_half": [-8.31, -3.35]}, "after": {"whole_slab": [-7.89, -4.48], "upper_half": [-7.89, -4.44]}}}, "rise_of_the_vacuum_level_over_the_held_atoms'_potential": {"r²SCAN+rVV10": 0.97, "RPBE": 0.95, "rev-vdW-DF2": 0.9, "HSE06": 0.96}}, "other_structures": {"others_that_r²SCAN+rVV10_relaxed_to_within_0.01_to_0.2_eV_a_cell": 1, "some_with_other_sites_or_bonds (which needn't be the next lowest)": [{"r²SCAN+rVV10_energy_above_this_one_eV_a_cell": 0.08, "added_atoms": "3 Br bonded to 1 Ta. Broken bonds of the surface's own: 1. New ones: 2."}]}, "structure": {"about": "Relaxed in r²SCAN+rVV10, in Cartesian Å, and without its 66 deepest atoms.", "cell": [[11.128, 0.0, 0.0], [-0.443, 11.412, 0.0], [0.0, 0.0, 32.0]], "added": ["Br 4.44 0.49 14.36", "Br 7.11 10.29 14.29", "Br 0.87 11.24 12.15"], "others": ["H 8.47 11.02 12.77", "Ta 5.36 10.93 12.54", "O 4.55 9.13 12.45", "H 9.81 11.38 11.95", "O 6.64 1.23 11.93", "O 8.83 11.33 11.90", "O 5.69 6.83 11.40", "O 3.95 11.38 11.29", "O 8.45 6.01 11.25", "O 6.56 10.15 11.18", "O 0.25 6.67 10.99", "O 6.57 4.01 10.98", "Ta 4.18 8.04 10.97", "O 3.04 6.45 10.93", "O 8.96 8.74 10.85", "O 2.59 9.07 10.60", "O 9.13 2.86 10.57", "Ta 7.19 2.20 10.44", "Ta 6.76 5.74 10.39", "Ta 2.51 10.92 10.22", "Ta 9.65 7.12 10.22", "Ta 8.07 10.35 10.11", "Ta 1.58 5.79 9.97", "O 0.84 3.91 9.92", "O 2.53 1.40 9.74", "O 9.86 11.07 9.62", "O 7.82 0.66 9.51", "O 4.88 8.63 9.34", "O 5.63 2.26 9.27", "O 10.08 5.39 9.15"]}, "run_times": ["r²SCAN+rVV10 relaxation of the starting surface in our DFT code, with other functionals' single points, 2 runs (102 atoms): 768 to 1,795 s each on 16 vCPUs (AMD EPYC, AMD EPYC 9755).", "r²SCAN+rVV10 relaxations of a gas in our DFT code, with other functionals' single points, 5 runs (2 to 3 atoms): 29 to 800 s each on 8 vCPUs (AMD EPYC).", "r²SCAN+rVV10 relaxations with the treatment undone, in our DFT code (102 atoms): 892 s on 16 vCPUs (AMD EPYC 9755).", "HSE06 single points in our DFT code, from r²SCAN+rVV10's states, 2 runs (99 to 102 atoms): 64 to 68 s each on one H100.", "basin hopping on the learned potentials PET-MAD-XS and PET-MAD-S (1.6), 3 runs (99 atoms): 826 to 918 s each on 16 vCPUs (AMD EPYC, Intel Xeon).", "r²SCAN+rVV10 relaxations of a coverage's candidates in our DFT code, with other functionals' single points (99 atoms): 6,050 s on 16 vCPUs (Intel Xeon 6975P-C).", "relaxations with a learned potential, and not DFT, 3 runs (99 atoms): 1 to 2 s each on one shared H100.", "a look for atoms to remove, on the learned potential PET-MAD-S (1.6): 1 s on 16 vCPUs (AMD EPYC 9755)."]}